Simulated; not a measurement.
{"material": "amorphous C₅₉H₃₂Si₉ at 2.151 g/cm³", "nominal_atomic_percent": {"C": 59.0, "H": 32.0, "Si": 9.0}, "how_its_cells_were_made": "Learned potentials (NEPs) cooled 6 melts of about 131 atoms (starting temperature 4000 K) at 8.8 to 140 K/ps, at the stated density. Of several coolings of each, the amorphous one of lowest energy was annealed by the learned potential PET-MAD. The amorphous ones were 6 from NEP89. VASP, in r²SCAN+rVV10 without spin, then relaxed each glass's atoms at 0 K. Springs hindered gas molecules from forming while it was hot. The density is an input. So fast a quench leaves far more dangling bonds than a real film has, and the composition may really crystallise or unmix.", "remarks": ["Some of these results are doubtful; see the notes after them."], "cell": "Number 5 of 6. One cell's values scatter about the glass's.", "atoms_in_the_cell": {"C": 78, "H": 42, "Si": 12}, "structure": {"method": "A learned potential's quench, last relaxed in r²SCAN+rVV10 by our DFT code.", "cubic_cell_side_angstrom": 10.053, "positions_angstrom": {"C": [[0.17, 1.97, 3.1], [9.42, 5.04, 0.69], [4.92, 9.0, 2.1], [3.09, 3.47, 4.64], [5.73, 5.05, 6.4], [2.0, 0.4, 2.87], [4.92, 9.75, 4.72], [5.38, 1.46, 6.13], [2.39, 4.35, 5.47], [6.77, 2.73, 9.63], [8.12, 5.69, 0.4], [7.27, 2.55, 0.96], [4.63, 8.8, 9.06], [7.53, 0.35, 5.39], [8.14, 4.63, 5.71], [0.62, 5.53, 0.95], [9.38, 1.39, 0.55], [4.44, 0.63, 6.99], [8.81, 3.79, 4.79], [1.39, 6.27, 7.23], [8.18, 9.92, 4.17], [5.32, 1.77, 4.54], [8.17, 8.33, 2.33], [8.21, 3.3, 3.57], [3.03, 1.29, 7.06], [0.12, 0.43, 1.21], [5.76, 3.19, 4.32], [0.33, 8.01, 1.22], [6.92, 5.48, 5.53], [7.98, 7.4, 4.59], [2.44, 4.7, 9.61], [3.22, 5.28, 6.06], [7.15, 7.0, 5.75], [8.03, 0.35, 6.66], [2.87, 1.2, 3.59], [0.2, 3.51, 4.97], [10.05, 7.09, 3.38], [1.03, 4.32, 5.78], [0.05, 9.21, 9.21], [0.61, 5.24, 6.76], [4.85, 0.13, 9.79], [5.14, 0.1, 8.33], [2.3, 8.8, 8.23], [3.85, 4.11, 9.51], [4.15, 0.89, 0.87], [2.34, 2.42, 4.12], [9.74, 0.28, 8.49], [1.76, 4.55, 0.91], [4.87, 0.48, 2.21], [9.34, 1.38, 9.22], [2.52, 7.15, 1.07], [2.78, 6.24, 6.96], [6.4, 3.43, 1.79], [6.78, 3.71, 3.22], [5.03, 5.16, 9.51], [3.84, 3.09, 8.43], [3.28, 6.27, 1.75], [3.78, 6.96, 7.7], [6.11, 0.65, 5.18], [8.94, 2.49, 2.73], [0.29, 9.27, 0.52], [4.35, 0.87, 3.7], [1.09, 8.96, 5.55], [7.58, 8.55, 3.71], [1.11, 6.88, 0.95], [9.5, 0.14, 7.0], [0.89, 2.61, 4.13], [2.86, 2.21, 8.2], [10.0, 8.79, 6.54], [4.55, 5.18, 5.48], [8.51, 2.17, 1.39], [4.2, 9.45, 6.01], [3.53, 8.1, 8.4], [0.72, 0.87, 2.45], [2.72, 4.92, 2.01], [9.25, 6.85, 4.47], [9.55, 7.84, 2.34], [4.48, 4.05, 4.41]], "H": [[0.0, 0.92, 6.46], [4.68, 6.14, 4.99], [9.21, 3.37, 7.77], [4.71, 5.98, 0.09], [5.86, 4.02, 6.73], [3.9, 8.62, 2.2], [4.62, 8.53, 6.42], [4.27, 6.53, 2.1], [1.96, 2.19, 8.81], [9.17, 8.28, 6.08], [3.99, 3.57, 0.4], [3.09, 0.62, 0.91], [8.92, 2.22, 8.7], [5.98, 2.21, 6.63], [1.4, 3.53, 1.05], [6.14, 7.44, 5.58], [6.34, 3.37, 5.21], [0.85, 9.55, 4.67], [5.72, 2.45, 9.56], [5.3, 7.03, 3.84], [5.36, 3.1, 1.73], [2.24, 9.61, 8.95], [7.3, 2.38, 8.76], [9.66, 6.28, 5.29], [7.97, 0.55, 3.34], [9.25, 9.81, 4.24], [2.32, 9.49, 2.5], [1.02, 6.74, 3.36], [2.84, 8.15, 0.82], [2.99, 1.9, 6.16], [1.8, 4.25, 8.86], [5.9, 0.86, 2.13], [8.08, 9.23, 1.72], [4.17, 1.96, 0.7], [3.5, 4.17, 2.06], [7.43, 9.83, 9.44], [2.48, 5.75, 9.35], [2.21, 4.89, 2.98], [9.43, 3.98, 0.51], [4.4, 4.56, 3.44], [4.71, 3.05, 7.78], [1.49, 8.0, 5.21]], "Si": [[5.68, 8.47, 3.65], [2.44, 9.65, 6.57], [6.95, 9.75, 8.03], [5.37, 6.11, 7.93], [8.99, 4.76, 7.34], [7.2, 6.92, 1.46], [6.61, 4.52, 0.2], [6.86, 5.6, 3.57], [7.14, 7.51, 7.61], [0.6, 7.82, 8.07], [5.7, 8.59, 0.46], [8.73, 6.45, 8.79]]}}, "density": {"method": "It's an input.", "g_per_cm3": 2.15}, "pressure": {"method": "The static pressure at that density, in r²SCAN+rVV10 by our DFT code.", "known_error": "It was within 1.5 GPa of VASP's in 19 films. It depends on the quench, and isn't a prediction of a deposited film's stress.", "gpa": 7.3}, "thermal_conductivity": {"method": "Calculated by the harmonic theory of Allen and Feldman, in r²SCAN+rVV10 without spin, by our plane-wave PAW DFT code. That relaxed the cell's atoms again at its volume, to 0.003 eV/Å, and found its force constants by perturbation theory, at 500 eV and the k-point (¼, ¼, ¼). They were interpolated to 4×4×4 wavevectors. The long-ranged forces of the Born charges are left out in this cell, where the filled and empty levels at that k-point, which may be a defect's, lie within 0.5 eV, and the levels there are smeared by 0.05 eV. A mode's diffusivity sums its couplings to the others by the heat flux, and we gave that sum's delta function a Gaussian's standard deviation of 2.3 meV, which is four spacings of the lower half of the modes. The modes have Bose–Einstein statistics, and the structure is frozen at every temperature. Anharmonicity, the long free paths of sound waves, any electrons' heat and a film's interfaces are left out.", "known_error": "It failed its check, and can read far too low. For 17 films of silicon nitride, silicon and carbon at room temperature, it gave a median 0.7 of the measured value, and 0.4 to 1.0 for eight in ten. It told them apart no better than one constant does. Hydrogenated silicon came out at a third of the measured value, and a bulk diamond-like carbon at under a tenth. Three carbon films read 0.8 to 1.5 at room temperature, and 0.4 to 0.9 at 100 K.", "cautions": ["Some of these results are doubtful; see the notes after them."], "at_300_k_w_per_m_k": 1.08, "along_x_y_and_z_at_300_k_w_per_m_k": [1.2, 0.94, 1.1], "by_temperature_w_per_m_k": {"100 K": 0.389, "150 K": 0.615, "200 K": 0.805, "250 K": 0.959, "300 K": 1.08, "400 K": 1.26, "500 K": 1.37, "600 K": 1.45}, "notes_on_the_results": {"cautions": ["In this cell, halving or doubling the Gaussian changes the value at 100 K by 12%."]}}, "notes_on_the_results": {"remarks": ["The cells together hold free molecules, which a real film might lose: 1 C2H6."]}, "run_times": ["r²SCAN+rVV10 relaxation, perturbation theory and Allen–Feldman sums in our DFT code (132 atoms): 603 s on 16 vCPUs (AMD EPYC)."]}